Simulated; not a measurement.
{"subject": "a clean grain boundary", "material": "Ti (hcp)", "boundary": "(22-43)[1-100] symmetric tilt boundary", "method": "Plane-wave PAW DFT in our DFT code, at 0 K, without vibrations or spin–orbit coupling. The cell is a periodic bicrystal of 76 atoms, with two equivalent boundaries about 13 Å apart. r²SCAN relaxed its atoms (to 0.01 eV/Å, from a shaken start in place of the program's test for saddles) and its third vector, with the other two held at r²SCAN's bulk lattice. The boundary's energy is the bicrystal's excess over the perfect crystal, on the same k-points in the plane. The work of separation is the energy to part one boundary into two faces in the same repeat, so it has no plastic work and no larger reconstruction. The faces are as the cut leaves them, and may keep part of the boundary. r²SCAN relaxed the faces on a coarser mesh, and their energy is on the bicrystal's. The values in PBEsol and RPBE are single points on r²SCAN's structures, scaled evenly to each method's own bulk volume. The bicrystal's mesh has 78 k-points, a Gaussian smearing of 0.15 eV is extrapolated to none, and the smooth cutoff's middle is 450 eV in r²SCAN, 450 eV in PBEsol and 450 eV in RPBE. The search for lower electronic states was on for these energies.", "search": "Potentials only proposed the structures. 8,362 trials, many with annealing, varied the grains' slide and the boundary's number of atoms, in repeats of up to 2 coincidence cells. Most ran on the learned potential NEP89, and the learned potential PET-MAD ranked the best. The first two searches, which were independent, ended on the same energy. r²SCAN relaxed 5 candidates, and this is the lowest that ended soundly, or the simplest within 0.003 J/m² plus 0.7% of it. The cut is the weakest that the potential found among 75 flat and wavy ones, with the two weakest compared in r²SCAN.", "lab_check": "This sort missed its lab check, of clean boundaries in metals. The median of three of our higher-energy boundaries stood for a polycrystal. The energies were measured hot, and ours are at 0 K. Works of separation are unchecked.", "our_tests": "These are of samples from all our crystals. Of 62 boundaries searched again, about three times as long and from other seeds, 4 fell by 3 to 5% in energy and no other by over 1%. In 30, grains 1.7 times as thick changed the energy by 1.3% on average (at most 6.5%), and the excess volume by 0.03 Å (10% of its mean). Relaxing 13 again, with no symmetry and the program's own tolerances and test for saddles, left 12 within 0.5%, while one grain of the other transformed. On six, VASP's r²SCAN was within 3% of our DFT code's in the work of separation, and in the energy within 4%, or 0.003 J/m² for a twin of 0.02.", "doubts": ["In our r²SCAN single points the ω phase lies about 15 meV an atom below hcp, so an ω-like core would be favoured.", "Some of these results are doubtful; see the notes after them."], "geometry": {"relation": "The upper grain is the lower one turned by 180° about the boundary's normal.", "disorientation_deg": 51, "lower_grain's_directions": {"x": "[1-100]", "y": "[11-2-4]"}, "r²SCAN_lattice_constants_A": [2.936, 2.936, 4.638], "in_series": ["symmetric tilt about [1-100], at 129° (the tilt angle, which is 0° on (0001))", "twins by 180° about the boundary's normal"]}, "boundary_energy_J_m2": {"r²SCAN": 0.655, "PBEsol": 0.649, "RPBE": 0.643}, "work_of_separation_J_m2": {"r²SCAN": 3.6, "PBEsol": 3.92, "RPBE": 3.19}, "agreement": "The methods agree on the sign of the boundary's energy, and span 2% of r²SCAN's value. The methods agree on the sign of the work of separation, and span 20% of r²SCAN's value.", "r²SCAN_plain_faces": {"about": "r²SCAN relaxed the perfect crystal's slab, 14 Å thick or more and in its smallest repeat, at the flat cut on this plane that the potential found weakest. Where the grains' planes differ, it's the mean of their two slabs. The work to those faces is the work of that cleaving less the boundary's energy.", "work_of_cleaving_the_perfect_crystal_J_m2": 4.26, "work_of_separation_to_those_faces_J_m2": 3.61}, "r²SCAN_form": {"about": "A bond joins atoms within 3.52 Å. An atom is disturbed if its nearest shells, of twelve or more atoms, lie, as a root mean square, over a tenth of the shortest bond from their places in either grain. A hole's radius is the distance from its middle to the nearest nucleus. Counts are for one boundary.", "excess_volume_A3_per_A2": 0.15, "repeat_in_coincidence_cells": 1, "repeat's_area_A2": 52.2, "the_boundary's_plane_is": "a glide plane", "disturbed_atoms_per_nm2": 46.0, "net_bonds_missing_per_nm2": 5.7, "bonds_cut_in_separation_per_nm2": 47.9, "shortest_distances_A": {"bicrystal": {"Ti–Ti": 2.61}, "bulk": {"Ti–Ti": 2.87}}, "roomiest_hole's_radius_A": {"bicrystal": 2.1, "bulk": 2.05}}, "r²SCAN_sites": {"about": "The 12 most disturbed of the boundary's unlike sites, and then the bulk's.", "columns": ["element", "height_over_the_boundary_A", "in_each_repeat", "bonds", "shortest_bond_A", "mean_bond_A", "voronoi_volume_A3", "moment_muB"], "rows": [["Ti", 0.86, 2, 11, 2.69, 3.01, 19.5, 0.51], ["Ti", 0.54, 2, 11, 2.61, 2.86, 16.5, -0.34], ["Ti", 0.55, 2, 12, 2.77, 3.0, 18.1, 0.51], ["Ti", 0.52, 2, 13, 2.7, 2.95, 16.9, -0.05], ["Ti", 2.0, 2, 13, 2.75, 3.04, 19.1, -0.25], ["Ti", 2.66, 2, 10, 2.66, 2.85, 17.6, -0.22], ["Ti", 1.82, 2, 12, 2.61, 2.89, 16.4, -0.14], ["Ti", 1.9, 2, 12, 2.73, 2.92, 17.3, 0.01], ["Ti", 3.5, 2, 12, 2.77, 2.95, 17.7, 0.01], ["Ti", 3.17, 2, 12, 2.75, 2.94, 17.8, 0.25], ["Ti", 3.03, 2, 12, 2.78, 2.91, 17.3, 0.26], ["Ti", 3.91, 2, 11, 2.71, 2.88, 17.6, -0.09], ["Ti", "bulk", null, 12, 2.87, 2.9, 17.3, 0.0]]}, "r²SCAN_other_forms": [{"repeat_in_coincidence_cells": 1, "boundary_energy_J_m2": 0.712, "excess_volume_A3_per_A2": 0.12}, {"repeat_in_coincidence_cells": 2, "boundary_energy_J_m2": 0.817, "excess_volume_A3_per_A2": 0.12}], "r²SCAN_structure": {"about": "The relaxed bicrystal, in Cartesian Å. One boundary lies at z = 12.75, and the other at about 0.", "cell": [[5.085, 0.0, 0.0], [2.542, 10.269, 0.0], [0.0, 0.0, 25.496]], "atoms": ["Ti 2.94 8.21 0.52", "Ti 1.75 5.66 0.54", "Ti 4.67 0.68 0.55", "Ti 4.92 3.45 0.86", "Ti 4.73 6.67 1.82", "Ti 5.31 9.46 1.90", "Ti 2.25 1.99 2.00", "Ti 2.94 4.57 2.66", "Ti 2.03 7.44 3.03", "Ti 2.97 10.17 3.17", "Ti 4.67 2.52 3.50", "Ti 5.57 5.16 3.91", "Ti 4.59 7.98 4.29", "Ti 2.94 0.40 4.47", "Ti 2.13 3.08 4.89", "Ti 2.96 5.84 5.22", "Ti 7.20 8.61 5.56", "Ti 0.37 1.02 5.85", "Ti 4.68 3.77 6.19", "Ti 5.49 6.50 6.56", "Ti 4.71 9.25 6.90", "Ti 2.97 1.65 7.19", "Ti 2.13 4.43 7.52", "Ti 2.95 7.19 7.86", "Ti 7.23 9.87 8.28", "Ti 5.58 2.29 8.46", "Ti 4.60 5.11 8.84", "Ti 5.50 7.75 9.25", "Ti 2.11 0.10 9.57", "Ti 3.05 2.82 9.72", "Ti 2.14 5.69 10.09", "Ti 2.83 8.28 10.74", "Ti 4.86 0.81 10.85", "Ti 5.44 3.60 10.93", "Ti 5.25 6.82 11.89", "Ti 5.50 9.59 12.20", "Ti 3.34 4.61 12.21", "Ti 2.14 2.05 12.23", "Ti 4.69 2.05 13.27", "Ti 5.88 4.61 13.29", "Ti 2.95 9.59 13.29", "Ti 2.71 6.82 13.60", "Ti 2.90 3.60 14.57", "Ti 2.32 0.81 14.65", "Ti 5.37 8.28 14.75", "Ti 4.68 5.69 15.41", "Ti 5.60 2.82 15.78", "Ti 4.65 0.10 15.92", "Ti 2.95 7.75 16.25", "Ti 2.05 5.11 16.65", "Ti 3.04 2.29 17.04", "Ti 4.69 9.87 17.22", "Ti 5.50 7.19 17.63", "Ti 4.67 4.43 17.97", "Ti 0.43 1.65 18.31", "Ti 7.25 9.25 18.59", "Ti 2.95 6.50 18.93", "Ti 2.14 3.77 19.31", "Ti 2.92 1.02 19.65", "Ti 4.65 8.61 19.93", "Ti 5.50 5.84 20.27", "Ti 4.67 3.08 20.61", "Ti 0.39 0.40 21.03", "Ti 2.05 7.98 21.21", "Ti 3.03 5.16 21.59", "Ti 2.13 2.52 21.99", "Ti 5.52 10.17 22.32", "Ti 4.57 7.44 22.46", "Ti 5.49 4.57 22.84", "Ti 4.80 1.99 23.49", "Ti 2.77 9.46 23.60", "Ti 2.19 6.67 23.68", "Ti 2.38 3.45 24.64", "Ti 2.13 0.68 24.95", "Ti 4.29 5.66 24.96", "Ti 5.48 8.21 24.97"]}, "notes_on_the_results": {"doubts": ["63% of the cell's atoms fit neither grain, so this is a wide layer, perhaps of another phase, whose energy needn't be a sharp boundary's and may depend on the cell.", "In r²SCAN the bicrystal is spin-polarised.", "In r²SCAN, PBEsol and RPBE the cleaved cell is spin-polarised."]}, "run_times": ["search for the boundary's low forms, on the learned potential NEP89 (in LAMMPS) and the learned potential PET-MAD, 4 runs: 835 to 1,087 s each on 16 vCPUs (AMD EPYC, Intel Xeon).", "r²SCAN relaxation of the bulk, in our DFT code (2 atoms): 21 s on 16 vCPUs (AMD EPYC).", "r²SCAN relaxation of one form of the boundary, with single points of it and of the perfect crystal, in our DFT code, 4 runs (76 to 80 atoms): 323 to 620 s each on 16 vCPUs (AMD EPYC, Intel Xeon).", "r²SCAN relaxation of one form of the boundary, with single points of it and of the perfect crystal, in our DFT code (150 atoms): 1,469 s on 32 vCPUs (AMD EPYC 9755).", "r²SCAN single points of the bicrystal and the perfect crystal, in our DFT code, 3 runs (76 to 150 atoms): 148 to 315 s each on one H100.", "search for the weakest cut, on the learned potential PET-MAD (76 atoms): 63 s on 16 vCPUs (AMD EPYC).", "r²SCAN relaxation and single point of the cleaved cell, in our DFT code, 3 runs (44 to 76 atoms): 223 to 632 s each on one H100.", "PBEsol relaxation of the bulk, in our DFT code (2 atoms): 16 s on 16 vCPUs (AMD EPYC).", "PBEsol single points of the bicrystal and the perfect crystal, in our DFT code (76 atoms): 29 s on one H100.", "PBEsol single point of the cleaved cell, in our DFT code (76 atoms): 59 s on one H100.", "RPBE relaxation of the bulk, in our DFT code (2 atoms): 20 s on 16 vCPUs (AMD EPYC).", "RPBE single points of the bicrystal and the perfect crystal, in our DFT code (76 atoms): 30 s on one H100.", "RPBE single point of the cleaved cell, in our DFT code (76 atoms): 79 s on one H100.", "search for the perfect crystal's weakest flat cut, on the learned potential PET-MAD (44 atoms): 26 s on 8 vCPUs (AMD EPYC)."]}